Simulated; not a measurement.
{"formula": "Ba2GeTe2Se2", "space_group": "P2_1/m", "property": "point defect", "of": {"defect": "Te vacancy", "site": ["Te", "2e", 0.6144, 0.25, 0.9112]}, "method": {"name": "HSE06 supercell at one k-point, with the atoms held where r²SCAN+rVV10 left them after a search in PBEsol, and corrected for its size", "program": "VASP 6.6.1, with our DFT code for the band gap and the permittivities, and pydefect 0.10.1 for the correction", "known_error": "Seven anion vacancies' levels were 0.5 eV from measured ones on average."}, "notes": ["The remaining notes are on the crystal's structure and ground state.", "Without spin–orbit coupling, a narrow gap in r²SCAN+rVV10 of a compound of Sb, Te, Hg or Tl can be too wide as well as too narrow.", "With spin–orbit coupling a gap in r²SCAN+rVV10 is usually too narrow, so it needn't be nearer the real one than the gap without."], "caution": "Some of these results are doubtful; see the notes after them.", "values": {"host_band_gap_eV": 1.55, "stable_charges": [1, 0], "further_charges_may_be_stable": true, "transition_levels": [{"charges": "+1/0", "above_valence_band_eV": 0.18, "below_conduction_band_eV": 1.37}]}, "structure": {"cell": {"a": 7.429, "b": 7.211, "c": 9.296, "beta": 108.36}, "sites": [["Ba", "2e", 0.219, 0.25, 0.0546], ["Ba", "2e", 0.2292, 0.25, 0.5568], ["Ge", "2e", 0.7856, 0.25, 0.1989], ["Te", "2e", 0.6062, 0.25, 0.3955], ["Te", "2e", 0.6144, 0.25, 0.9112], ["Se", "4f", 0.0039, 0.0041, 0.7458]], "relaxed_in": "r²SCAN+rVV10", "starting_structure": "a calculated one from the Materials Project"}, "ground_state": {"method": "r²SCAN+rVV10", "program": "our DFT code", "energy_above_hull_meV_per_atom": 0, "magnetic_order": "none"}, "notes_on_the_results": {"notes": ["Charges from +2 to 0 were calculated, in a supercell of 56 atoms whose images lie 12.3 Å apart. There, at one mean-value k-point, away from Γ, VASP relaxed six defect structures with PBEsol, and then, with r²SCAN+rVV10, the best at each charge that the defect held. A relaxation stops, often at its first step in the second functional, once it is predicted to gain under 4 meV more in the first or 8 meV in the second, and that gain is counted. One that runs out of steps may have up to 50 meV left. The size correction (after Kumagai and Oba) uses a static permittivity of 11.3 to 14.1 by axis. Of two sites it is on the one that is lowest at a charge of +2, by 0.08 eV in PBEsol. Its other charges were started only there, and on another site its levels may differ.", "VASP then ran HSE06 on three of the defect's structures and on the perfect cell, with the atoms held. Those are the states that were stable in r²SCAN or might become so, and the hybrid hasn't tested any other charge. The valence-band top is the perfect cell's highest level, moved by r²SCAN's step from its k-point to the true top, and the gap of 1.6 eV is HSE06's by our DFT code. These values leave out spin–orbit coupling, which narrows the ground state's gap by 0.11 eV.", "As the Fermi level rises through the gap, the defect's charge goes from +1 to 0. (+1/0) lies 0.18 eV above the valence-band top and 1.37 eV below the conduction-band bottom. No negative state was found to be stable in the gap.", "Counting from the valence-band top, the study from r²SCAN+rVV10's energies, in the same gap, has (+1/0) at 0.13 eV.", "At a charge of +1, with one unpaired electron and 90% of the atoms' spin on one Ge, one Te and two Se, its nearest Ge (at first 2.57 Å away) moves by under 0.05 Å on average. At a charge of 0, its nearest Ge (at first 2.57 Å away) moves about 0.4 Å inwards.", "No run was made at a negative charge, since the search stops where PBEsol shows no level of the defect's own for more electrons, so such a state isn't ruled out.", "The study in r²SCAN has these doubts, which the hybrid hasn't tested. With the Fermi level at the valence-band top, Se on Te's site and a distant vacancy of Se together cost 0.6 eV less, so there this vacancy may turn into such a pair."]}, "run_times": {"this_property": ["Our DFT code, r²SCAN single point (14 atoms, 24 k-points): 16 s on 4 vCPUs (AMD EPYC).", "Our DFT code, r²SCAN single point (14 atoms, 90 k-points): 15 s on 16 vCPUs (AMD EPYC).", "Our DFT code, r²SCAN single point with band energies (14 atoms, 24 k-points, bands at 75 k-points): 16 s on 16 vCPUs (AMD EPYC).", "Our DFT code, r²SCAN single point with band energies (14 atoms, 24 k-points, bands at 22 k-points): 26 s on 4 vCPUs (AMD EPYC).", "Our DFT code, HSE06 single point with band energies (14 atoms, 36 k-points, bands at 3 k-points): 3.2 min on 32 vCPUs (AMD EPYC).", "Our DFT code, r²SCAN single point with band energies (14 atoms, 40 k-points, bands at 4 k-points): 19 s on 4 vCPUs (AMD EPYC).", "Our DFT code, r²SCAN DFPT Γ-point phonons, permittivity and Born charges with their ground state (14 atoms, 60 k-points, further k-points of its own for the field's response): 3.7 min on 16 vCPUs (AMD EPYC).", "pydefect, finite-size charge corrections, 9 runs: 2 to 3 s each on 4 vCPUs, summing to 24 s.", "Its runs, timed or not, include those on the perfect crystal, and the semilocal search for the defect's structures."]}}